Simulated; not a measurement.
{"formula": "Ac2IrO6", "space_group": "P2_1/c", "property": "effective masses", "method": {"name": "r²SCAN without spin–orbit coupling or phonons, as the bare bands' conductivity masses, averaged over each edge's carriers at 300 K", "program": "The DFT code and BoltzTraP2 26.3.1"}, "notes": ["A carrier's mass is the harmonic mean over directions.", "The distance to the next band is the least at one k-point, among the states within 0.1 eV of the edge.", "Spin–orbit coupling on its heavy atoms can change the masses markedly.", "The moments are held in their order, which a real crystal may have lost at 300 K. Another order, even of nearly the same energy, can halve or double a heavy mass.", "Coordinates of k are in the reciprocal axes of the conventional cell.", "The remaining notes are on the crystal's structure and ground state.", "With spin–orbit coupling a gap in r²SCAN is usually too narrow, so it needn't be nearer the real one than the gap without.", "The magnetic orders were compared without spin–orbit coupling, which is strong on Ir, and can change which is lowest.", "r²SCAN can choose the wrong magnetic order, or give one to a crystal that really has none."], "caution": "Some of these results are doubtful; see the notes after them.", "values": {"electron_mass_mₑ": 3.3, "electron_masses_by_direction_mₑ": {"at 16° from a": 1.9, "at 16° from the normal to the ab plane": 5.2, "along b": 5.2}, "electron_density_of_states_mass_mₑ": 3.0, "effective_density_of_conduction_states_at_300_K_per_cm3": 1.3e+20, "conduction_bottom_at": "zone-boundary point k = (0, 0, 0.5)", "distance_to_the_next_conduction_band_of_its_spin_eV": 0.1, "hole_mass_mₑ": 7.9, "hole_masses_by_direction_mₑ": {"along b": 3.6, "at 6° from the normal to the bc plane": 15, "at 6° from c": 29}, "hole_density_of_states_mass_mₑ": 12, "effective_density_of_valence_states_at_300_K_per_cm3": 1e+21, "valence_top_at": "zone-boundary point k = (0.5, 0, −0.5)", "distance_to_the_next_valence_band_of_its_spin_eV": 0.06}, "structure": {"cell": {"a": 5.575, "b": 6.498, "c": 9.283, "beta": 122.28}, "sites": [["Ac", "4e", 0.2792, 0.0904, 0.7446], ["Ir", "2a", 0, 0, 0], ["O", "4e", 0.1254, 0.0427, 0.235], ["O", "4e", 0.1975, 0.7376, 0.0596], ["O", "4e", 0.3353, 0.1456, 0.0416]], "relaxed_in": "r²SCAN", "starting_structure": "a calculated one from the Alexandria database"}, "ground_state": {"method": "r²SCAN", "program": "dft", "energy_above_hull_meV_per_atom": 0, "magnetic_order": "antiferromagnetic"}, "notes_on_the_results": {"notes": ["HSE06 puts the valence top at zone-boundary point k = (0.5, 0.5, 0), so the holes' masses may differ from these.", "The gap of these bands, 0.85 eV, is well under HSE06's, 1.99, so their edges may be other states than the real ones, or have other shapes.", "The remaining notes are on the crystal's structure and ground state.", "Without a U, the gap in r²SCAN of a compound with moments on an open d shell can be several times too narrow."], "on_the_method": {"known_error": "We have no test on magnets or on bands as narrow as its electrons' and holes', whose masses depend strongly on the functional, and whose real carriers often hop as small polarons."}}, "run_times": {"this_property": ["r²SCAN single point with band energies, 5 runs (18 atoms, 140 k-points, spin-polarised): from 54 s (bands at 84 k-points) to 3.4 min (bands at 305 k-points) on 16 vCPUs, summing to 9.7 min.", "BoltzTraP2, band interpolation and Boltzmann transport (18 atoms, 12 bands, 450 irreducible k-points): 7 s on 4 vCPUs (Intel Xeon).", "Together these used 2.6 vCPU-hours."]}}